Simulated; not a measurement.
{"title": "In dissolved in CoSi₂", "series": ["Guests in CoSi₂, between the sites", "Guests in CoSi₂, on the Co site", "Guests in CoSi₂, on the Si site", "In in silicides, between the sites", "In in silicides, on a metal's site", "In in silicides, on a non-metal's site"], "method": "Plane-wave PAW DFT in our DFT code, in a neutral periodic cell of the ideal crystal, of fixed size, at 0 K, with no zero-point energy or spin–orbit coupling. The learned potential PET-OMat-S 1.0 proposed starting structures, and gives none of the values. r²SCAN relaxed them with quicker settings: a 2×2×2 k-mesh, a smearing of 0.2 eV, coarser grids, larger cores for a host's late metals, and plane waves that fade out around 390 eV. r²SCAN's energies are single points at those structures, on a 5×5×5 mesh (interpolated from a coarser one) with that cutoff at 510 eV and a search for lower electronic and magnetic states, and are extrapolated from a smearing of 0.1 eV to none. PBEsol, RPBE and optB86b-vdW gave single points on the coarse mesh, with spin only where r²SCAN has moments and with those structures stretched to each one's own lattice, and take r²SCAN's correction for the mesh.", "definitions": "A solution energy is that of putting one guest atom in the crystal, and is positive where that costs energy. The guest comes from body-centred tetragonal In. A removed host atom goes to a reservoir at either of two limits. Each is where the host meets that pure element (hexagonal close-packed Co; diamond-cubic Si) or, if that comes first, where the other element's vacancies cost nothing. Each method has its own limits, which are named as in r²SCAN. These are outer bounds, which ignore antisites, the host's other compounds and any that the guest would form. A relaxation volume is by how much the defect would swell a free crystal, from the cell's pressure. The strain energy is roughly what that swelling would take off the solution energy, and hasn't been taken off. A route's highest saddle includes the making of any vacancy, and so is its activation energy in equilibrium, along its easiest direction. Routes and sites that aren't listed aren't compared, and may be lower.", "known_errors": "These solution energies haven't been checked against measurements. Interstitials' barriers in compounds haven't been checked against measurements. In compounds, activation energies were on average 51% off the measured ones, and 9 of 10 were too high. That misses our mark for the values. In tests, a final mesh 1.6 times as dense moved 9 solution energies by 0.03 eV on average (0.9% of their size, and 0.06 eV at most). Cells of twice the size moved 15 solution energies by 0.05 eV on average (1.4% of their size, and 0.19 eV at most). VASP in our DFT code's place moved 9 solution energies by 0.01 eV on average (0.3% of their size, and 0.03 eV at most).", "doubts": ["Some of these results are doubtful; see the notes after them."], "host": {"name": "CoSi₂", "structure": "fluorite", "space_group": "Fm-3m (225)", "r²SCAN lattice constants, Å": [5.316, 5.316, 5.316], "r²SCAN bulk modulus, GPa": 197, "supercell": "192 sites, at least 15.04 Å from their images", "formation energy, eV per atom": {"r²SCAN": -0.41, "PBEsol": -0.58, "RPBE": -0.41, "optB86b-vdW": -0.45}, "r²SCAN mean Bader charges, e": {"Co": -1.16, "Si": 0.58}, "r²SCAN chemical potentials, in eV from the pure elements'": {"Co-rich": {"Co": 0.0, "Si": -0.62}, "Si-rich": {"Co": -1.23, "Si": 0.0}}}, "sites": {"on the Co site": {"solution energy, eV": {"against pure Co": {"r²SCAN": 3.97, "PBEsol": 4.17, "RPBE": 4.03, "optB86b-vdW": 4.12}, "Co-rich": {"r²SCAN": 3.97, "PBEsol": 4.17, "RPBE": 4.03, "optB86b-vdW": 4.12}, "Si-rich": {"r²SCAN": 2.74, "PBEsol": 2.43, "RPBE": 2.8, "optB86b-vdW": 2.77}}, "agreement": "r²SCAN, PBEsol, RPBE and optB86b-vdW put its value against pure Co from 3.97 to 4.17 eV, a spread of 5% of r²SCAN's value.", "in r²SCAN": {"guest's nearest atoms' distances, Å": {"Si": [2.6, 2.6, 2.6, 2.6, 2.6, 2.6, 2.61, 2.61]}, "guest's Bader charge, e": -0.17, "guest's Bader volume, Å³": 18.3, "guest's moment, μB": 0.0, "relaxation volume, Å³": 18.6, "those distances in the perfect crystal, Å": {"Si": [2.3, 2.3, 2.3, 2.3, 2.3, 2.3, 2.3, 2.3]}, "guest's distance from the site, Å": 0.0, "largest move of a host atom, Å": 0.31, "strain energy of the fixed cell, eV": 0.09, "atoms around the guest (x y z from it, Å)": "Si -1.50 -1.50 1.50; Si 1.50 -1.50 -1.50; Si 1.50 -1.50 1.50; Si 1.50 1.50 -1.50; Si -1.50 1.50 -1.50; Si -1.50 1.50 1.50; Si -1.51 -1.50 -1.50; Si 1.50 1.51 1.51"}}, "on the Si site": {"solution energy, eV": {"against pure Si": {"r²SCAN": 2.15, "PBEsol": 2.21, "RPBE": 2.1, "optB86b-vdW": 2.02}, "Co-rich": {"r²SCAN": 1.54, "PBEsol": 1.34, "RPBE": 1.48, "optB86b-vdW": 1.35}, "Si-rich": {"r²SCAN": 2.15, "PBEsol": 2.21, "RPBE": 2.1, "optB86b-vdW": 2.02}}, "agreement": "r²SCAN, PBEsol, RPBE and optB86b-vdW put its value against pure Si from 2.02 to 2.21 eV, a spread of 9% of r²SCAN's value.", "in r²SCAN": {"guest's nearest atoms' distances, Å": {"Co": [2.45, 2.45, 2.45, 2.45], "Si": [2.73, 2.73, 2.73, 2.73, 2.73, 2.73]}, "guest's Bader charge, e": 0.57, "guest's Bader volume, Å³": 15.1, "guest's moment, μB": 0.0, "relaxation volume, Å³": 10.6, "those distances in the perfect crystal, Å": {"Co": [2.3, 2.3, 2.3, 2.3], "Si": [2.66, 2.66, 2.66, 2.66, 2.66, 2.66]}, "guest's distance from the site, Å": 0.0, "largest move of a host atom, Å": 0.15, "strain energy of the fixed cell, eV": 0.03, "atoms around the guest (x y z from it, Å)": "Co -1.42 -1.42 -1.41; Co -1.41 1.42 1.42; Co 1.42 -1.41 1.42; Co 1.42 1.42 -1.41; Si 0.00 0.00 -2.73; Si 0.00 -2.73 0.00; Si -2.73 0.00 0.00; Si 0.00 0.00 2.73; Si 2.73 0.00 0.00; Si 0.00 2.73 0.00"}}, "added, as an interstitial": {"solution energy, eV": {"r²SCAN": 3.38, "PBEsol": 3.17, "RPBE": 3.24, "optB86b-vdW": 3.29}, "agreement": "r²SCAN, PBEsol, RPBE and optB86b-vdW put it from 3.17 to 3.38 eV, a spread of 6% of r²SCAN's value.", "in r²SCAN": {"form": "The guest is on a site of Si, 0.04 Å from its centre. An atom of Si (2.5 Å from the guest) stands on a site of Co. An atom of Co (4.1 Å from the guest) lies off the sites, 2.27 Å from an atom of Si.", "guest's nearest atoms' distances, Å": {"Co": [2.44, 2.44, 2.44], "Si": [2.51, 2.71, 2.71, 2.72, 2.8, 2.8, 2.8]}, "guest's Bader charge, e": 0.52, "guest's Bader volume, Å³": 15.5, "guest's moment, μB": 0.0, "relaxation volume, Å³": 21.5, "atoms around the guest (x y z from it, Å)": "Co -1.41 1.41 -1.41; Co 1.44 -1.40 -1.39; Co -1.39 -1.40 1.44; Si 1.48 1.40 1.48; Si 0.03 0.00 -2.71; Si -2.71 0.00 0.03; Si 0.02 -2.72 0.03; Si -0.18 2.79 -0.18; Si 2.80 -0.07 -0.08; Si -0.08 -0.07 2.80", "strain energy of the fixed cell, eV": 0.12}}}, "compared": {"Co-rich": {"lowest of these sites": {"r²SCAN": "Si site", "PBEsol": "Si site", "RPBE": "Si site", "optB86b-vdW": "Si site"}, "each route's highest saddle over the guest on its lowest site, eV": {"as an interstitial": {"r²SCAN": 4.39, "PBEsol": 4.37, "RPBE": 4.03, "optB86b-vdW": 4.35}, "by Si vacancies": {"r²SCAN": 2.83, "PBEsol": 2.6, "RPBE": 2.35, "optB86b-vdW": 2.53}}, "lowest of these routes": {"r²SCAN": "by Si vacancies", "PBEsol": "by Si vacancies", "RPBE": "by Si vacancies", "optB86b-vdW": "by Si vacancies"}}, "Si-rich": {"lowest of these sites": {"r²SCAN": "Si site", "PBEsol": "Si site", "RPBE": "Si site", "optB86b-vdW": "Si site"}, "each route's highest saddle over the guest on its lowest site, eV": {"as an interstitial": {"r²SCAN": 3.77, "PBEsol": 3.5, "RPBE": 3.41, "optB86b-vdW": 3.68}, "by Si vacancies": {"r²SCAN": 3.44, "PBEsol": 3.47, "RPBE": 2.97, "optB86b-vdW": 3.2}}, "lowest of these routes": {"r²SCAN": "by Si vacancies", "PBEsol": "by Si vacancies", "RPBE": "by Si vacancies", "optB86b-vdW": "by Si vacancies"}}}, "notes_on_the_results": {"doubts": ["In r²SCAN the guest and a vacancy on the Si sites still attract by 0.26 eV when 4.6 Å apart. If that comes from the cell's size, that site's solution, binding and activation energies are off by up to as much.", "The route by Si vacancies has doubts, which its own record lists."]}, "run_times": ["r²SCAN relaxation of the perfect supercell, in our DFT code (192 atoms): 121 s on 16 vCPUs (AMD EPYC).", "r²SCAN single points at the full cutoff, on the fine mesh with a search for lower electronic states, and on the coarse mesh, in our DFT code, 7 runs (192 to 193 atoms): 893 to 2,528 s each on 32 vCPUs (AMD EPYC, Intel Xeon).", "single points in PBEsol, RPBE, optB86b-vdW, in our DFT code, 4 runs (192 to 193 atoms): 211 to 936 s each on 8 vCPUs (AMD EPYC, Intel Xeon).", "relaxations of a reference crystal or molecule in each functional, in our DFT code, 8 runs (2 to 8 atoms): 6 to 29 s each on 8 vCPUs (AMD EPYC).", "a search for single sites' forms with the learned potential PET-OMat-S 1.0, which only proposes structures, 2 runs (192 atoms): 93 to 105 s each on 4 vCPUs (AMD EPYC).", "r²SCAN relaxations of one site, in our DFT code, 2 runs (192 atoms): 88 to 110 s each on 8 vCPUs (AMD EPYC).", "a search for forms and paths with the learned potential PET-OMat-S 1.0, which only proposes structures, 2 runs (193 atoms): 1,488 to 2,626 s each on 8 vCPUs (AMD EPYC, Intel Xeon).", "a stretch of the search for the lowest path, which is many r²SCAN relaxations and elastic bands, in our DFT code, 9 runs (193 atoms): 9 to 3,927 s each on 16 vCPUs (AMD EPYC, Intel Xeon)."]}